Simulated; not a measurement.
{"formula": "Rb2CuHgBr6", "space_group": "P2_1/c", "property": "orbital make-up of the electronic states", "method": {"name": "r²SCAN+U+rVV10 (U = 3 eV on Cu), with Löwdin's projections of the states", "program": "our DFT code", "known_error": "In our tests on eleven compounds of Cr to Ni, VASP's U, which acts on other orbitals than our DFT code's, gave the d states 1 to 9 points more of the valence edge, in one made the lowest empty state another band's, and moved the d states' centre up by up to 0.4 eV and the anion's p down by up to 0.6 in the five where those were compared, while another choice of orbitals often changes a share by 10 to 60% of itself."}, "notes": ["Our DFT code projects the states on free atoms' orbitals, made orthogonal by Löwdin's method, and our own script averages over energy, so counts and shares are approximate.", "A shell's centre is the mean energy of the middle 80% of its filled states, over all its element's atoms, and its marks are the means around their 10% and 90% points. Its count includes its share of the bonds, so a formally empty shell has one too.", "Energies are from the valence-band top, and states are counted down to −12 eV, or −17 for Rb 4p, Hg 5d and Br 4p. A shell may have gaps between its marks, so its centre is a mean and needn't be a level. Weight in a distant band can pull a mark far out, and the centre too.", "The U lowers the filled states of the shell that it acts on and raises the empty ones, so these figures depend on its size.", "The shares of the highest filled and the lowest empty state are means over any states that are degenerate with them. Those within 0.3 eV can differ, since a flatter band nearby can outweigh that state.", "The rest of the states lies in shells that aren't named, such as most elements' outer s, or in no orbital, as between the atoms. Most metals' empty p shells aren't projected on, so their neighbours' counts and shares take in part of that weight.", "These states are calculated without spin–orbit coupling, which would split Br 4p, Hg 5d and Rb 4p.", "The remaining notes are on the crystal's structure and ground state.", "In our tests on five chlorides and bromides, the gap in r²SCAN with a U was up to 1.5 eV too narrow.", "r²SCAN+U+rVV10 can choose the wrong magnetic order, or give one to a crystal that really has none."], "caution": "The crystal's structure or ground state is in some doubt; see the notes after the results.", "structure": {"cell": {"a": 7.95, "b": 7.326, "c": 13.062, "beta": 124.39}, "sites": [["Rb", "4e", 0.2386, -0.0219, 0.7474], ["Cu", "2a", 0, 0, 0], ["Hg", "2d", 0.5, 0, 0.5], ["Br", "4e", 0.1695, 0.5012, 0.7244], ["Br", "4e", 0.2086, 0.2403, 0.5192], ["Br", "4e", 0.3366, 0.7309, 0.5297]], "relaxed_in": "r²SCAN+U+rVV10 (U = 3 eV on Cu)", "starting_structure": "a calculated one from the Alexandria database"}, "values": {"filled_shells": {"Rb 4p": {"electrons_per_atom": 6.0, "centre_eV": -9.6, "lower_mark_eV": -9.6, "upper_mark_eV": -9.6}, "Cu 3d": {"electrons_per_atom": 9.5, "centre_eV": -3.35, "lower_mark_eV": -4.4, "upper_mark_eV": -1.7}, "Hg 5d": {"electrons_per_atom": 9.9, "centre_eV": -6.22, "lower_mark_eV": -6.8, "upper_mark_eV": -5.0}, "Br 4p": {"electrons_per_atom": 5.6, "centre_eV": -1.75, "lower_mark_eV": -4.0, "upper_mark_eV": -0.6}}, "shares_within_0.3_eV_of_the_valence_band_top_percent": {"Br 4p": 83, "Cu 3d": 11, "Hg 5d": 3, "the rest": 2}, "shares_within_0.3_eV_of_the_conduction_band_bottom_percent": {"Br 4p": 56, "Cu 3d": 38, "Hg 5d": 2, "the rest": 4}, "shares_of_the_highest_filled_state_percent": {"Br 4p": 82, "Cu 3d": 12, "Hg 5d": 4, "the rest": 2}, "shares_of_the_lowest_empty_state_percent": {"Br 4p": 54, "Cu 3d": 38, "Hg 5d": 2, "the rest": 6}}, "ground_state": {"method": "r²SCAN+U+rVV10", "program": "our DFT code", "energy_above_hull_meV_per_atom": 11, "magnetic_order": "antiferromagnetic"}, "notes_on_the_results": {"notes": ["The highest energy at which Rb 4p holds most of the states is −9.55 eV, and the next band begins 2.65 eV above that.", "The remaining notes are on the crystal's structure and ground state.", "The electrons with a U may settle in several states, and this is the lowest that a search found in this cell."]}, "run_times": {"this_property": ["Our DFT code, r²SCAN+U+rVV10 single point with density of states (40 atoms, 36 k-points, 200-point k-mesh for the density of states, spin-polarised): 6.0 min on 16 vCPUs (Intel Xeon)."]}}